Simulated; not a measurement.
{"formula": "ErPO4", "space_group": "I4_1/amd", "property": "relaxed structure and ground state", "method": {"name": "LAK", "program": "VASP 6.6.1", "in_general": "The crystal is relaxed with density functional theory in VASP, a plane-wave PAW code, using LAK, a meta-GGA functional, with spin. DFT starts from a learned potential's guess (PET-MAD or PET-OMat) where that lies near the starting structure, and from the starting structure too where the guess goes far. A few collinear magnetic orders are tried wherever a moment survives, and the relaxation keeps the starting symmetry unless such an order lowers it. All this is at 0 K, for perfectly ordered crystals, without zero-point energy, spin–orbit coupling, a Hubbard U or long-range dispersion forces. VASP gives the energies, forces and stresses, and our own optimiser moves the atoms and the cell, with the stress corrected for the finite cutoff.", "caveats": ["Holding 4f in the core can leave false steps in formation energy against La and Lu, which keep it in the valence. We haven't measured them in LAK. A frozen 4f shell overstates the lanthanides' contraction. In our r²SCAN tests against measured cells, insulators' volumes were typically 2% too large with Pr or Nd and 1 to 2% too small with Dy to Tm, against 0.5% too large with Y, La or Lu.", "Our PAW files hold the 4f electrons of Er in the core, as those of a trivalent ion, so its 4f moments and levels are left out unless a method treats that shell by name."]}, "notes": ["Er is calculated as trivalent, with its 4f electrons held in the core, so their moment and levels are left out.", "Holding 4f in the core can leave false steps in formation energy against La and Lu, which keep it in the valence. We haven't measured them in LAK. A frozen 4f shell overstates the lanthanides' contraction. In our r²SCAN tests against measured cells, insulators' volumes were typically 2% too large with Pr or Nd and 1 to 2% too small with Dy to Tm, against 0.5% too large with Y, La or Lu."], "structure": {"origin_choice": 2, "cell": {"a": 6.861, "c": 6.007}, "sites": [["Er", "4a", 0, 0.75, 0.125], ["P", "4b", 0, 0.25, 0.375], ["O", "16h", 0, 0.0749, 0.2149]], "relaxed_in": "LAK", "starting_structure": "a measured one from the Crystallography Open Database", "before_relaxation": {"space_group": "I4_1/amd", "origin_choice": 2, "cell": {"a": 6.851, "c": 5.997}, "sites": [["Er", "4a", 0, 0.75, 0.125], ["P", "4b", 0, 0.25, 0.375], ["O", "16h", 0, 0.0743, 0.216]]}}, "values": {"volume_Å3_per_atom": 11.78, "density_g_per_cm3": 6.16, "formation_energy_eV_per_atom": -3.324, "band_gap_eV": 6.9, "least_direct_gap_eV": 6.9, "magnetic_order_without_4f_moments": "none"}, "measured": ["Measured at an unlisted temperature: a = 6.851 Å and c = 5.997 Å (Ni et al., American Mineralogist 80, 21, 1995; COD 9001658). The relaxed volume is 0.5% larger. In the measured cell, the relaxed fractional coordinates put every atom within 0.01 Å of its measured place."], "notes_on_the_results": {"notes": ["Relaxed ErPO₄: space group I4_1/amd, 12 atoms in the primitive cell, 11.78 Å³ per atom, 6.16 g/cm³", "Neighbours: Er has 8 O (4 at 2.29 and 4 at 2.37 Å) [distorted ErO₈ triangular dodecahedron]. P has 4 O at 1.54 Å. O has 1 P at 1.54 Å and 2 Er at 2.29 and 2.37 Å. The shortest Er–Er distance is 3.74 Å.", "Formation energy: −3.324 eV per atom, from hcp Er (space group P6_3/mmc, with weak ferromagnetic 5d moments in LAK), black P (space group Cmce; measured enthalpies usually start from red P or else from white P, which lies higher) and O₂ molecules.", "Magnetism: no moments survive from a start with parallel spins. Er's 4f moment is left out, since its 4f electrons are held in the core.", "Band gap (LAK): 6.90 eV, direct, at Γ."]}, "run_times": {"this_calculation": ["VASP, LAK single point, 2 runs (12 atoms): 2.0 min (144 k-points) and 2.3 min (32 k-points, spin-polarised, light settings) on 4 vCPUs (AMD EPYC).", "The learned potential PET-OMat, finite-difference Hessian to precondition DFT's relaxation (12 atoms): 9 s on 4 vCPUs (AMD EPYC).", "VASP, LAK relaxation (12 atoms, 32 k-points, 3 steps): 3.9 min on 4 vCPUs (AMD EPYC).", "VASP, LAK single point with band energies (12 atoms, 4×4×4 k-mesh, bands at 53 k-points): 5.2 min on 4 vCPUs (AMD EPYC).", "Together these used 54 vCPU-minutes."]}}